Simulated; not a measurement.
{"formula": "Ag2MgSiTe4", "space_group": "I-42m", "property": "second-order optical susceptibility", "method": {"name": "r²SCAN perturbation theory to third order, for the electrons at low frequency with the ions held, on the structure from r²SCAN+rVV10", "program": "The DFT code, with our own scripts for the figures over directions", "known_error": "In our tests on CdTe, ZnGeP₂, GaAs and ZnO, whose gaps in r²SCAN are under 1.5 eV, the largest entries were 1.2, 1.2, 1.35 and 3.2 times those measured with infrared light (ZnO's by Zu et al., arXiv:2304.14532), and a smaller entry was far rougher."}, "notes": ["The response has local fields but no excitons, and keeps r²SCAN's own gap, which is about 1.0 eV on its k-mesh, though a mesh can miss the band edges.", "d is half of χ⁽²⁾, in Voigt's notation with x, y and z along a, b and c. Symmetry, and Kleinman's at low frequency, gives the entries that aren't listed, and all change sign in the inverted crystal.", "A powder's d is Kurtz and Perry's root mean square over orientations, which ignores phase matching. The largest d is a size, without its sign.", "A direction in square brackets is a lattice vector's.", "The values leave out spin–orbit coupling.", "The remaining notes are on the crystal's structure and ground state.", "r²SCAN+rVV10 puts Cu's and Ag's filled d levels too high, so such a compound's gap is typically 0.6 to 1.1 eV too narrow, and can close.", "With spin–orbit coupling a gap in r²SCAN+rVV10 is usually too narrow, so it needn't be nearer the real one than the gap without."], "structure": {"cell": {"a": 6.27, "c": 12.535}, "sites": [["Ag", "4d", 0, 0.5, 0.25], ["Mg", "2a", 0, 0, 0], ["Si", "2b", 0, 0, 0.5], ["Te", "8i", 0.2297, 0.2297, 0.3799]], "relaxed_in": "r²SCAN+rVV10", "starting_structure": "a calculated one, made by putting other elements into a structure from the Materials Project or the Crystallography Open Database and relaxing it with the learned potential PET-OMat"}, "values": {"powder_d_pm_per_V": 67.3, "largest_d_with_pump_and_harmonic_polarised_alike_pm_per_V": 91.9, "light_polarised_for_that_d": "along [221]", "d_pm_per_V": {"d14": -79.6}, "refractive_indices_for_light_polarised": {"across c": 2.772, "along c": 2.932}, "miller_ratio_pm_per_V": 0.197}, "ground_state": {"method": "r²SCAN+rVV10", "program": "dft", "energy_above_hull_meV_per_atom": 30, "magnetic_order": "none"}, "notes_on_the_results": {"notes": ["Miller's ratio is the powder's d over the cube of the mean linear susceptibility. The run bounds its own numerical error at 0.07 pm/V in an entry of d."]}, "run_times": {"this_property": ["r²SCAN DFPT Raman tensors and χ⁽²⁾ with their ground state (8 atoms, 4×4×4 k-mesh, 8×8×8 k-mesh for the density and further k-points of its own for the field's response): 9.7 min on 16 vCPUs (Intel Xeon)."]}}